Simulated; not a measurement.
{"formula": "SrPdNpS3", "space_group": "P2_1/m", "property": "band gap", "method": {"name": "HSE06, without phonons or spin–orbit coupling", "program": "dft", "known_error": "In our tests HSE06 left no gap in two magnets that are measured to have one of about 1 eV or more."}, "notes": ["The calculation keeps the crystal's symmetry, so it could miss a gap that needs orbitals or charges to order, or atoms to pair.", "The remaining notes are on the crystal's structure and ground state.", "A partly filled 5f shell has several states in r²SCAN, and a calculation can end in one that is up to 0.1 eV per atom above the lowest, with another gap and another ranking of the magnetic orders. In our tests, r²SCAN's volumes for metals with moments on uranium, plutonium or americium ran from 6% too small to 15% too large.", "The ground state's moments on neptunium are the spins alone, without the orbital moments that spin–orbit coupling brings. The real moments on neptunium, and their order, may be quite different, and in many such metals they vanish.", "DFT can miss strong correlation in the 5f bands of neptunium, so the real states at the Fermi level may be quite different.", "r²SCAN can give a metal moments that are too large, or that the real one lacks, and can choose the wrong order."], "caution": "The crystal's structure or ground state is in some doubt; see the notes after the results.", "values": {"band_gap_eV": 0.0}, "structure": {"cell": {"a": 8.273, "b": 4.003, "c": 8.928, "beta": 106.84}, "sites": [["Sr", "2e", 0.2023, 0.25, 0.2287], ["Pd", "2e", 0.1088, 0.25, 0.5415], ["Np", "2e", 0.6892, 0.25, 0.1767], ["S", "2e", 0.0944, 0.25, 0.8596], ["S", "2e", 0.5599, 0.25, 0.8504], ["S", "2e", 0.7448, 0.25, 0.4865]], "relaxed_in": "r²SCAN", "starting_structure": "a calculated one from the Alexandria database"}, "ground_state": {"method": "r²SCAN", "program": "dft", "energy_above_hull_meV_per_atom": 68, "band_gap_eV": 0.0, "band_gap_with_spin_orbit_eV": 0.0, "magnetic_order": "ferromagnetic", "kind_of_order_is_decided_in_this_method": false}, "notes_on_the_results": {"notes": ["Neither spin has a gap at the Fermi level in HSE06.", "The remaining notes are on the crystal's structure and ground state.", "The magnetic order is undecided, since the states that were compared may fill their orbitals differently.", "Spin–orbit coupling takes the ground state's density of states at the Fermi level from 0.34 to 0.18 per eV per atom."]}, "run_times": {"this_property": ["HSE06 single point with band energies, 2 runs (12 atoms, 48 k-points, bands at 11 k-points, spin-polarised): 19 to 24 min each on 16 vCPUs (Intel Xeon).", "PBEsol+U single point, 3 runs (12 atoms, 12 k-points, spin-polarised): 13 to 76 s each on 4 vCPUs, summing to 2.3 min.", "PBEsol+U search for the lowest filling of the orbitals (12 atoms, 12 k-points, spin-polarised, light settings): 99 s on 4 vCPUs (Intel Xeon).", "Together these used 12 vCPU-hours."]}}